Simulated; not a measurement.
{"formula": "C20H10BF2N3S4", "space_group": "P-1", "property": "point defect", "of": {"defect": "S vacancy", "site_is_one_of": [["S", "2i", 0.0567, 0.6759, 0.8946], ["S", "2i", 0.1838, 0.2305, 0.5207], ["S", "2i", 0.324, 0.0375, 0.8917], ["S", "2i", 0.3892, 0.4442, 0.1715]]}, "method": {"name": "DD-RSH-CAM supercell at one k-point, with the atoms held where r²SCAN+rVV10 left them after a search in PBEsol, and corrected for its size", "program": "VASP 6.6.1, with our DFT code for the band gap and the permittivities, and pydefect 0.10.1 for the correction", "known_error": "Seven anion vacancies' levels were 0.2 eV from measured ones on average."}, "notes": ["Charges from +2 to −2 were calculated, in a supercell of 160 atoms whose images lie 12.6 Å apart. There, at one mean-value k-point, away from Γ, VASP relaxed 16 defect structures with PBEsol, and then, with r²SCAN+rVV10, the best at each charge that the defect held. A relaxation stops, often at its first step in the second functional, once it is predicted to gain under 4 meV more in the first or 8 meV in the second, and that gain is counted. One that runs out of steps may have up to 50 meV left. The size correction (after Kumagai and Oba) uses a static permittivity of 3.0 to 4.6 by axis. Of the four sites that S has, only three were calculated.", "Only the nearest neighbours are listed, so longer bonds may be left out.", "In our tests on seven alkali halides, DD-RSH-CAM's gap was within 0.45 eV of the measured one in five, and 0.8 and 1.3 eV too wide in the two fluorides. So this gap may be too wide, and levels may lie nearer one edge or both than is given."], "caution": "Some of these results are doubtful; see the notes after them.", "structure": {"cell": {"a": 7.409, "b": 11.928, "c": 11.904, "alpha": 64.96, "beta": 84.01, "gamma": 77.34}, "sites": [["C", "2i", 0.049, 0.4396, 0.2525], ["C", "2i", 0.0779, 0.3853, 0.1658], ["C", "2i", 0.1231, 0.293, 0.0117], ["C", "2i", 0.2055, 0.4762, 0.2662], ["C", "2i", 0.2123, 0.9823, 0.7259], ["C", "2i", 0.2243, 0.1115, 0.6675], ["C", "2i", 0.2325, 0.5267, 0.3531], ["C", "2i", 0.2409, 0.3395, 0.5668], ["C", "2i", 0.2458, 0.4682, 0.4829], ["C", "2i", 0.2586, 0.9805, 0.2328], ["C", "2i", 0.2553, 0.3805, 0.1131], ["C", "2i", 0.2627, 0.931, 0.8476], ["C", "2i", 0.2793, 0.6564, 0.4268], ["C", "2i", 0.2842, 0.0379, 0.3081], ["C", "2i", 0.2887, 0.7834, 0.4037], ["C", "2i", 0.2813, 0.328, 0.0245], ["C", "2i", 0.2809, 0.1565, 0.7462], ["C", "2i", 0.2877, 0.2857, 0.69], ["C", "2i", 0.3149, 0.9636, 0.4339], ["C", "2i", 0.3161, 0.835, 0.4837], ["H", "2i", 0.0777, 0.5492, 0.6955], ["H", "2i", 0.0991, 0.2519, 0.9507], ["H", "2i", 0.1664, 0.9295, 0.6833], ["H", "2i", 0.2341, 0.0318, 0.1343], ["H", "2i", 0.2686, 0.8353, 0.9155], ["H", "2i", 0.2817, 0.1383, 0.2683], ["H", "2i", 0.3286, 0.3388, 0.7342], ["H", "2i", 0.3384, 0.0067, 0.4935], ["H", "2i", 0.34, 0.7749, 0.5811], ["H", "2i", 0.4074, 0.3165, 0.9728], ["B", "2i", 0.2491, 0.7742, 0.205], ["N", "2i", 0.2558, 0.6471, 0.3195], ["N", "2i", 0.2621, 0.8568, 0.2806], ["N", "2i", 0.2751, 0.5518, 0.5272], ["S", "2i", 0.0567, 0.6759, 0.8946], ["S", "2i", 0.1838, 0.2305, 0.5207], ["S", "2i", 0.324, 0.0375, 0.8917], ["S", "2i", 0.3892, 0.4442, 0.1715], ["F", "2i", 0.0902, 0.8173, 0.1383], ["F", "2i", 0.403, 0.7764, 0.1278]], "relaxed_in": "r²SCAN+rVV10", "starting_structure": "a measured one from the Crystallography Open Database"}, "values": {"host_band_gap_eV": 3.49, "stable_charges": [1, 0], "transition_levels": [{"charges": "+1/0", "above_valence_band_eV": 0.89, "below_conduction_band_eV": 2.6}]}, "ground_state": {"method": "r²SCAN+rVV10", "program": "our DFT code", "energy_above_hull_meV_per_atom": 246, "magnetic_order": "none"}, "notes_on_the_results": {"notes": ["VASP then ran DD-RSH-CAM on three of the defect's structures and on the perfect cell, with the atoms held. Those are the states that were stable in r²SCAN or might become so, and the hybrid hasn't tested any other charge. The valence-band top is the perfect cell's highest level, moved by r²SCAN's step from its k-point to the true top, and the gap of 3.5 eV is DD-RSH-CAM's by our DFT code. DD-RSH-CAM's share of exact exchange falls from 100% at short range to 29% at long range, which is the inverse of the crystal's electronic permittivity, and is half way between at 0.4 Å.", "As the Fermi level rises through the gap, the defect's charge goes from +1 to 0. (+1/0) lies 0.89 eV above the valence-band top and 2.60 eV below the conduction-band bottom. No negative state was found to be stable in the gap.", "Counting from the valence-band top, the study from r²SCAN+rVV10's energies, in HSE06's gap of 2.4 eV, has no level in the gap.", "At a charge of 0, one H atom nearby moves 1.7 Å towards the site, and then has 1 C at 1.08 Å, and two C have formed a bond of 1.55 Å. At a charge of +1, with one unpaired electron and 65% of the atoms' spin on three C, one H atom nearby moves 1.9 Å, into the empty site, and then has 1 C at 1.08 Å, and two C have formed a bond of 1.51 Å.", "It didn't settle on every site, so a lower one may have been missed.", "The remaining notes are on the crystal's structure and ground state.", "In our tests on crystals of molecules, so narrow a gap in r²SCAN+rVV10 was typically 25 to 40% narrower than HSE06's, which may itself be too narrow."]}, "run_times": {"this_property": ["Our DFT code, r²SCAN DFPT permittivity and Born charges with their ground state (80 atoms, 24 k-points, further k-points of its own for the field's response): 2.3 min on 16 vCPUs (Intel Xeon).", "Our DFT code, RPA@r²SCAN dielectric matrix at one q-point with its ground state (80 atoms, 2 k-points, 3,879 empty bands, 100 eV screening cutoff): 12 min on 16 vCPUs (Intel Xeon).", "Our DFT code, DD-RSH-CAM single point (80 atoms, 8 k-points): 4.1 min on 32 vCPUs (AMD EPYC).", "Our DFT code, DD-RSH-CAM's screened stand-in single point with band energies (80 atoms, 8 k-points, bands at 2 k-points): 7.9 min on 32 vCPUs (Intel Xeon).", "Our DFT code, r²SCAN single point, 2 runs (80 atoms): 18 s (45 k-points) and 25 s (12 k-points) on 16 vCPUs.", "Our DFT code, r²SCAN single point with band energies, 3 runs (80 atoms): from 16 s (24 k-points, bands at 4 k-points) to 48 s (12 k-points, bands at 45 k-points) on 16 vCPUs, summing to 1.7 min.", "Our DFT code, HSE06 single point with band energies (80 atoms, 8 k-points, bands at 2 k-points): 6.6 min on 32 vCPUs (Intel Xeon).", "Our DFT code, r²SCAN DFPT Γ-point phonons, permittivity and Born charges with their ground state (80 atoms, 24 k-points, further k-points of its own for the field's response): 16 min on 16 vCPUs (Intel Xeon).", "pydefect, finite-size charge corrections, 15 runs: 2 to 4 s each on 4 vCPUs (AMD EPYC), summing to 39 s.", "Its runs, timed or not, include those on the perfect crystal, and the semilocal search for the defect's structures."]}}